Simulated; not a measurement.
{"formula": "(NH3OH)2SiF6·2H2O", "space_group": "C2/c", "property": "refractive index and optical absorption", "method": {"name": "r²SCAN+rVV10 by independent particles, moved to HSE06's gap, without excitons, local fields, phonons or spin–orbit coupling", "program": "dft", "known_error": "In our tests on three crystals of molecules or rare-gas atoms the refractive index was 6 to 9% too high, partly because their relaxed cells are denser than the measured ones."}, "notes": ["The onsets rest on HSE06's gap, which is too narrow in such crystals, and leave out excitons, which lower a real edge and so take back much of that error, or reverse it. In our two tests, that gap lay 0.3 and 0.4 eV above the measured edge of absorption.", "The remaining notes are on the crystal's structure and ground state.", "In a crystal of molecules, the gap in r²SCAN+rVV10 was typically 35 to 45% narrower than by G₀W₀ in our tests."], "values": {"refractive_index_at_long_wavelengths": 1.44, "electronic_permittivity": 2.09, "refractive_index_at_589_nm": 1.45, "refractive_index_at_589_nm_by_polarisation": {"at 64° from c": 1.43, "at 25° from a": 1.45, "along b": 1.47}, "birefringence_at_long_wavelengths": 0.044, "birefringence_at_589_nm": 0.045, "abbe_number": 110, "onset_of_direct_absorption_at_1_per_μm_eV": 8.86, "onset_above_band_gap_eV": 0.3, "onset_of_direct_absorption_at_10_per_μm_eV": 9.67, "direct_absorption_at_589_nm_per_μm": 0, "efficiency_of_an_ideal_solar_cell_0.5_μm_thick_by_direct_absorption_percent": 0.0}, "structure": {"cell": {"a": 13.166, "b": 7.239, "c": 10.266, "beta": 128.81}, "sites": [["N", "8f", 0.2437, 0.0787, 0.1999], ["H", "8f", 0.0608, 0.2784, 0.4192], ["H", "8f", 0.0583, 0.4968, 0.421], ["H", "8f", 0.1441, 0.0657, 0.1248], ["H", "8f", 0.1801, 0.4115, 0.3685], ["H", "8f", 0.2179, 0.389, 0.6783], ["H", "8f", 0.231, 0.3191, 0.845], ["Si", "4e", 0, 0.8856, 0.25], ["O", "8f", 0.1148, 0.389, 0.458], ["O", "8f", 0.2004, 0.4081, 0.2891], ["F", "8f", 0.0054, 0.0526, 0.3713], ["F", "8f", 0.0043, 0.2778, 0.8718], ["F", "8f", 0.1643, 0.1152, 0.874]], "relaxed_in": "r²SCAN+rVV10", "starting_structure": "a measured one from the Crystallography Open Database"}, "ground_state": {"method": "r²SCAN+rVV10", "program": "dft", "energy_above_hull_meV_per_atom": 135, "magnetic_order": "none"}, "notes_on_the_results": {"notes": ["Every transition is moved up by 1.50 eV, which makes the least direct gap 8.57 eV, as in HSE06. That is also its band gap, to within 0.02 eV.", "The transition across r²SCAN+rVV10's least direct gap, at Γ, is weak: its Kane energy 2|p|²/m is 0.05 eV, as a mean over polarisations. The first transition at that point whose mean Kane energy is 1 eV or more lies 0.79 eV higher.", "Some polarisation reaches 1 per μm at 8.78 eV, and at 8.99 eV all of them do, a spread of 0.21 eV. The first polarisation lies along a and the last nearly perpendicular to the ab plane, 81° apart.", "Up to 16 eV, the mean ε₂, smoothed by 0.1 eV, has peaks of 0.36 at 9.8 eV, 1.4 at 12.4 eV and 2.0 at 15.4 eV.", "The remaining notes are on the crystal's structure and ground state.", "Its volume ends 6% smaller than in the measured structure from which it began. The calculation leaves out thermal and zero-point expansion."]}, "run_times": {"this_property": ["HSE06 single point with band energies (50 atoms, 18 k-points, bands at 5 k-points): 29 s on 16 vCPUs (AMD EPYC).", "r²SCAN+rVV10 single point with independent-particle optics (50 atoms, 48 k-points, 208 bands, k·p interpolation between the k-points): 30 s on 16 vCPUs (AMD EPYC).", "r²SCAN+rVV10 single point with independent-particle optics (50 atoms, 48 k-points, 1 k-point for the optics, 84 empty bands): 21 s on 16 vCPUs (AMD EPYC).", "Together these used 21 vCPU-minutes."]}}